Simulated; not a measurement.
{"subject": "A step of wet etching: the Si–Ge bond of SiH₃–GeH₃, attacked in water by OH⁻, with 3 further water molecules", "context": "The cluster is a free molecule that stands for one site of SiGe, with no lattice to hold it. The etchant is met in TMAH, KOH and ammonia baths. Clusters and etchants are crossed systematically, so this needn't be a workable etch, and one step's rate isn't a film's etch rate.", "cluster_smiles": "[SiH3:1][GeH3:2]", "etchant_smiles": "[OH-:3]", "numbered_atoms": "1 is the centre, 2 leaves it, and 3 or an atom like it attacks. Protons on N, O, S and halogens are free to move, so the names are of the starting forms.", "total_charge": -1, "method": {"search": "A learned potential (OrbMol-v2), with a correction for the solvent that we fitted to DFT, searched at random for the complexes, intermediates and saddles, with protons passing directly or by way of the other molecules. It kept only paths on which the named etchant breaks the named bond, though a water may bind the centre too, and which leave the cluster's other bonds whole. So an attack by another of the molecules, on another bond or on a capping group may be faster. Most of that search ran on a quicker network that we taught to copy the potential, which then refined the lowest. All structures are closed shells, so no path by way of radicals, or of the solid's own electrons and holes, was searched.", "structures_and_vibrations": "B3LYP-D4 in PySCF, in a C-PCM continuum of water with SMD's radii (but at least 2 Å for metals), then converged the lowest candidates, followed each saddle downhill to both its ends by relaxations in short steps, and gave the vibrations, by differences of its forces. Its basis is def2-SVP on H to F, and def2-TZVP on heavier atoms without the main groups' f functions, with diffuse functions on N, chalcogens and halogens. Every structure, vibration and energy here is from DFT or beyond. ", "energies": "Final energies are single points by PySCF, in the def2-TZVPD basis with density fitting, in SMD's continuum of water at 25 °C, with SMD18's radii for Br and I and at least 2 Å for each metal. Elements past Kr have def2's scalar-relativistic core potentials, and there is no other relativity, no spin–orbit coupling and no counterpoise correction. The second continuum is C-PCM, with 1.2 times the van der Waals radii (1.32 Å for H, and at least 2.4 Å for metals) and no surface tensions. The values in a vacuum are on the same structures. There most ions with two or more negative charges don't bind their last electrons, which only the basis holds in. CCSD(T) is a composite estimate of its basis limit in a vacuum, with ωB97M-V's solvation energy added: Hartree–Fock in quadruple zeta, MP2's correlation extrapolated from triple and quadruple zeta (both by PySCF), and Psi4's DLPNO-CCSD(T) less its local MP2 in triple zeta, with its normal cut-offs, but for a tight one on pairs and looser ones on triples. The bases are jun-cc-pV(n+d)Z for H, B to F and Al to Cl, cc-pwCVnZ for the d block, and aug-cc-pwCVnZ less its highest diffuse shell for the heavier p block, with core potentials from Cu on. The d block's outer cores and the heavier p block's d shells are correlated, and other cores are frozen. On 14 small reactions of ours, the local approximation was 0.014 eV (0.6% of their mean size) from canonical CCSD(T) on average, and at most 0.04 eV (3%), and bound every complex a little too weakly.", "charges_and_bond_orders": "Charges, Wiberg's bond orders (both in intrinsic atomic orbitals) and frontier levels are ωB97M-V's in SMD. Atoms are numbered by their lines in that point's own structure, and angles are in degrees.", "free_energies": "A free energy adds to each method's energy the zero-point and thermal terms of a rigid rotor and harmonic oscillator, with Grimme's free-rotor entropy for soft modes, at 1 mol/L. Each state is the lowest arrangement that was found for it, with no symmetry number or entropy of conformers, so values are for one bond. Changes of conformer and of hydrogen bonds, the moves of protons away from an intermediate's centre or within the reactants' and products' complexes, and a metal's uptake of water are all taken to be fast.", "barriers_and_rates": "The barrier is the largest rise in free energy along the path, from the separate reactants, their complex, or any intermediate that is reached before that rise's top. B3LYP-D4, with estimated thermal terms, judges which minima off the path are so reached. But where such a minimum seemed deep enough to raise the barrier, and its way in lay within about 30 kJ/mol of that top, ωB97M-V at 25 °C settles it for all methods. Every method's barrier is along the path that is lowest by ωB97M-V, which needn't be its own lowest. Rates are Eyring's, with no tunnelling or recrossing. The continuum is that of pure water at 25 °C at every temperature, which is a rough stand-in for a hot or concentrated bath, and its own entropy is counted in the energy. Bringing molecules together costs a gas's entropy here, so a barrier from the separate reactants probably grows too fast with temperature, by roughly 15 kJ/mol in 100 K, and these rates give no reliable activation energy."}, "known_errors": "These calculations missed their check against measurements, in every method. On 31 measured rates of molecules in water, ωB97M-V's barriers are 13 kJ/mol (17%) off on average, which is over a hundredfold in rate. It orders 49 of 53 clearly different pairs of molecules' rates rightly, but its differences are about as far off as the measured ones are large. Against 19 etch rates of Si, Ge and their compounds, each taken as one site's barrier, it's 27 kJ/mol (30%) off, and orders only 16 of 21 clear pairs rightly, so it doesn't predict selectivities. Its 22 activation energies are 30 kJ/mol (51%) too low on average. No molecule tested an oxidation, fluoride's attack on Si, or any bond of Si or Ge but Si–O, and nothing tested HfO₂, ZrO₂, a low-k film or any III–V compound but AlN. For bonds of Ge, ωB97M-V rightly makes SiGe slower than Si in TMAH, but with a barrier 40 kJ/mol (46%) too high. That of Ge in H₂O₂ is 57 (83%) too high, which wrongly makes it slower than Si there, though it really etches far faster. Water's own path also runs in such a bath, so a barrier above water's doesn't mean that this etchant slows the step. In our own tests, three new searches in place of the one, with an earlier and less thorough way of following them up, moved 102 barriers by 4 kJ/mol (6%) on average, 13 of them by over 10, and by at most 26. Converging and vibrating the structures again in a triple-zeta basis on every atom moved 21 smaller cases' barriers by 1.2 kJ/mol (1.4%) on average, and by at most 4. The forces leave out the grid's response. Adding it, on a finer grid, moved 34 structures' free energies by 0.3 kJ/mol on average (0.4% of a typical barrier), and by at most 3.", "separate_reactants": {"about": "The zero of every level is the cluster alone at 1 mol/L, and the etchant together with its waters at 1 mol/L, each in the continuum.", "cluster": {"centre": "Si1", "centre's_charge": 0.43, "centre's_neighbours": [{"atoms": "Si1–Ge2", "group": "GeH₃, which leaves", "length_ang": 2.39, "bond_order": 1.01, "charge": 0.23}, {"atoms": "Si1–H3", "group": "H", "length_ang": 1.486, "bond_order": 0.96, "charge": -0.13, "angle_from_the_leaving_atom": 110}, {"atoms": "Si1–H4", "group": "H", "length_ang": 1.486, "bond_order": 0.96, "charge": -0.13, "angle_from_the_leaving_atom": 110}, {"atoms": "Si1–H5", "group": "H", "length_ang": 1.486, "bond_order": 0.96, "charge": -0.13, "angle_from_the_leaving_atom": 110}], "highest_filled_eV": -10.049, "lowest_empty_eV": 1.314}, "etchant_with_its_waters": {"molecules": "OH⁻ + 3 H₂O", "highest_filled_eV": -9.85}}, "mechanism": "associative: the centre takes a new group, and the bond breaks afterwards", "lowest_path_found": [{"point": "the reactants' complex", "molecules": "GeSiH₆ + OH⁻ + 3 H₂O", "free_energy_at_25_C_kJ_per_mol": {"ωB97M-V": 31.6, "PBE0-D3(BJ)": 31.7, "r²SCAN-D4": 31.2, "LC-ωPBE-D3(BJ)": 32.1, "CCSD(T)": 33.2, "ωB97M-V in C-PCM": 39.7}, "energy_without_thermal_terms_by_ωB97M-V_kJ_per_mol": -18.5, "centre": "Si1", "centre's_charge": 0.43, "centre's_neighbours": [{"atoms": "Si1–Ge2", "group": "GeH₃, which leaves", "length_ang": 2.389, "bond_order": 1.01, "charge": 0.22}, {"atoms": "Si1–H7", "group": "H", "length_ang": 1.486, "bond_order": 0.96, "charge": -0.13, "angle_from_the_leaving_atom": 110}, {"atoms": "Si1–H8", "group": "H", "length_ang": 1.484, "bond_order": 0.96, "charge": -0.13, "angle_from_the_leaving_atom": 112}, {"atoms": "Si1–H9", "group": "H", "length_ang": 1.487, "bond_order": 0.96, "charge": -0.13, "angle_from_the_leaving_atom": 109}]}, {"point": "saddle 1", "what": "Between the two ends of its descents, Si1–O3 forms.", "unstable_mode_per_cm": "108i", "that_mode_mostly_changes": ["Si1–O3"], "free_energy_at_25_C_kJ_per_mol": {"ωB97M-V": 52.7, "PBE0-D3(BJ)": 55.5, "r²SCAN-D4": 51.6, "LC-ωPBE-D3(BJ)": 58.7, "CCSD(T)": 58.2, "ωB97M-V in C-PCM": 45.9}, "energy_without_thermal_terms_by_ωB97M-V_kJ_per_mol": -12.8, "centre": "Si1", "centre's_charge": 0.48, "centre's_neighbours": [{"atoms": "Si1–Ge2", "group": "GeH₃, which leaves", "length_ang": 2.382, "bond_order": 0.99, "charge": 0.21}, {"atoms": "Si1–O3", "group": "OH", "length_ang": 2.425, "bond_order": 0.14, "charge": -0.92, "hydrogen_bonds_accepted": 2, "angle_from_the_leaving_atom": 80}, {"atoms": "Si1–H7", "group": "H", "length_ang": 1.52, "bond_order": 0.87, "charge": -0.22, "angle_from_the_leaving_atom": 102}, {"atoms": "Si1–H8", "group": "H", "length_ang": 1.482, "bond_order": 0.94, "charge": -0.15, "angle_from_the_leaving_atom": 117}, {"atoms": "Si1–H9", "group": "H", "length_ang": 1.483, "bond_order": 0.95, "charge": -0.15, "angle_from_the_leaving_atom": 117}]}, {"point": "intermediate 1", "what": "an adduct", "molecules": "GeSiH₇O⁻ + 3 H₂O", "free_energy_at_25_C_kJ_per_mol": {"ωB97M-V": 19.7, "PBE0-D3(BJ)": 23.6, "r²SCAN-D4": 21.5, "LC-ωPBE-D3(BJ)": 35.7, "CCSD(T)": 20.0, "ωB97M-V in C-PCM": 8.1}, "energy_without_thermal_terms_by_ωB97M-V_kJ_per_mol": -37.8, "centre": "Si1", "centre's_charge": 0.76, "centre's_neighbours": [{"atoms": "Si1–Ge2", "group": "GeH₃, which leaves", "length_ang": 2.667, "bond_order": 0.64, "charge": -0.09}, {"atoms": "Si1–O3", "group": "OH", "length_ang": 1.81, "bond_order": 0.46, "charge": -0.88, "hydrogen_bonds_accepted": 2, "angle_from_the_leaving_atom": 177}, {"atoms": "Si1–H7", "group": "H", "length_ang": 1.488, "bond_order": 0.9, "charge": -0.19, "angle_from_the_leaving_atom": 86}, {"atoms": "Si1–H8", "group": "H", "length_ang": 1.489, "bond_order": 0.9, "charge": -0.19, "angle_from_the_leaving_atom": 86}, {"atoms": "Si1–H9", "group": "H", "length_ang": 1.486, "bond_order": 0.9, "charge": -0.19, "angle_from_the_leaving_atom": 87}], "imaginary_modes_counted_as_real_per_cm": ["5i"]}, {"point": "held point 1", "what": "No lower saddle was found for this part, in which Si1–Ge2 breaks. In its place this is the structure relaxed with Si1–Ge2 held apart, from which DFT falls to the bonded side when it's let go.", "force_left_on_that_bond_eV_per_ang": 0.09, "free_energy_at_25_C_kJ_per_mol": {"ωB97M-V": 18.4, "PBE0-D3(BJ)": 34.5, "r²SCAN-D4": 30.4, "LC-ωPBE-D3(BJ)": 46.2, "CCSD(T)": 18.5, "ωB97M-V in C-PCM": 14.3}, "energy_without_thermal_terms_by_ωB97M-V_kJ_per_mol": -32.8, "note": "By ωB97M-V, with the thermal terms, it lies under a neighbouring minimum, and so is no barrier from that side.", "centre": "Si1", "centre's_charge": 0.99, "centre's_neighbours": [{"atoms": "Si1–Ge2", "group": "GeH₃, which leaves", "length_ang": 3.907, "bond_order": 0.08, "charge": -0.45}, {"atoms": "Si1–O3", "group": "OH", "length_ang": 1.687, "bond_order": 0.69, "charge": -0.86, "hydrogen_bonds_accepted": 2, "angle_from_the_leaving_atom": 177}, {"atoms": "Si1–H7", "group": "H", "length_ang": 1.48, "bond_order": 0.92, "charge": -0.17, "angle_from_the_leaving_atom": 68}, {"atoms": "Si1–H8", "group": "H", "length_ang": 1.48, "bond_order": 0.92, "charge": -0.17, "angle_from_the_leaving_atom": 72}, {"atoms": "Si1–H9", "group": "H", "length_ang": 1.475, "bond_order": 0.94, "charge": -0.16, "angle_from_the_leaving_atom": 78}]}, {"point": "intermediate 2", "what": "an intermediate with the bond broken and a new group on the centre", "molecules": "SiH₄O + GeH₃⁻ + 3 H₂O", "free_energy_at_25_C_kJ_per_mol": {"ωB97M-V": 4.2, "PBE0-D3(BJ)": 15.1, "r²SCAN-D4": 8.4, "LC-ωPBE-D3(BJ)": 31.3, "CCSD(T)": 7.3, "ωB97M-V in C-PCM": -4.2}, "energy_without_thermal_terms_by_ωB97M-V_kJ_per_mol": -57.8, "centre": "Si1", "centre's_charge": 1.02, "centre's_neighbours": [{"atoms": "Si1–Ge2", "group": "GeH₃, which leaves", "length_ang": 4.169, "bond_order": 0, "charge": -0.41}, {"atoms": "Si1–O3", "group": "OH", "length_ang": 1.656, "bond_order": 0.76, "charge": -0.92, "hydrogen_bonds_accepted": 1, "angle_from_the_leaving_atom": 77}, {"atoms": "Si1–H7", "group": "H", "length_ang": 1.482, "bond_order": 0.92, "charge": -0.17, "angle_from_the_leaving_atom": 160}, {"atoms": "Si1–H8", "group": "H", "length_ang": 1.485, "bond_order": 0.92, "charge": -0.18, "angle_from_the_leaving_atom": 86}, {"atoms": "Si1–H9", "group": "H", "length_ang": 1.484, "bond_order": 0.9, "charge": -0.19, "angle_from_the_leaving_atom": 52}]}, {"point": "saddle 2", "what": "Between the two ends of its descents, H16 moves from O5 to Ge2.", "unstable_mode_per_cm": "1288i", "that_mode_mostly_changes": ["O5–H16", "Ge2–H16"], "free_energy_at_25_C_kJ_per_mol": {"ωB97M-V": 13.4, "PBE0-D3(BJ)": 17.1, "r²SCAN-D4": 4.3, "LC-ωPBE-D3(BJ)": 30.2, "CCSD(T)": 15.0, "ωB97M-V in C-PCM": 2.1}, "energy_without_thermal_terms_by_ωB97M-V_kJ_per_mol": -29.0, "centre": "Si1", "centre's_charge": 1.01, "centre's_neighbours": [{"atoms": "Si1–Ge2", "group": "GeH₃, which leaves", "length_ang": 4.143, "bond_order": 0, "charge": -0.12}, {"atoms": "Si1–O5", "group": "OH", "length_ang": 1.638, "bond_order": 0.81, "charge": -0.95, "hydrogen_bonds_accepted": 2, "angle_from_the_leaving_atom": 41}, {"atoms": "Si1–H7", "group": "H", "length_ang": 1.49, "bond_order": 0.91, "charge": -0.2, "angle_from_the_leaving_atom": 70}, {"atoms": "Si1–H8", "group": "H", "length_ang": 1.489, "bond_order": 0.9, "charge": -0.2, "angle_from_the_leaving_atom": 126}, {"atoms": "Si1–H9", "group": "H", "length_ang": 1.489, "bond_order": 0.9, "charge": -0.2, "angle_from_the_leaving_atom": 125}], "other_changing_bonds": [{"atoms": "Ge2–H16", "length_ang": 1.843, "bond_order": 0.55}, {"atoms": "O5–H16", "length_ang": 1.248, "bond_order": 0.38}]}, {"point": "the products' complex", "molecules": "SiH₃O⁻ + GeH₄ + 3 H₂O", "free_energy_at_25_C_kJ_per_mol": {"ωB97M-V": -67.7, "PBE0-D3(BJ)": -50.5, "r²SCAN-D4": -62.2, "LC-ωPBE-D3(BJ)": -59.0, "CCSD(T)": -66.6, "ωB97M-V in C-PCM": -64.7}, "energy_without_thermal_terms_by_ωB97M-V_kJ_per_mol": -112.0, "centre": "Si1", "centre's_charge": 1.0, "centre's_neighbours": [{"atoms": "Si1–Ge2", "group": "GeH₄, which leaves", "length_ang": 4.208, "bond_order": 0, "charge": 0.38}, {"atoms": "Si1–O4", "group": "O", "length_ang": 1.611, "bond_order": 0.91, "charge": -1.04, "hydrogen_bonds_accepted": 3}, {"atoms": "Si1–H7", "group": "H", "length_ang": 1.496, "bond_order": 0.88, "charge": -0.22}, {"atoms": "Si1–H8", "group": "H", "length_ang": 1.498, "bond_order": 0.88, "charge": -0.21}, {"atoms": "Si1–H9", "group": "H", "length_ang": 1.497, "bond_order": 0.88, "charge": -0.22}]}], "barrier": {"at_25_C_kJ_per_mol": {"ωB97M-V": 52.7, "PBE0-D3(BJ)": 55.5, "r²SCAN-D4": 51.6, "LC-ωPBE-D3(BJ)": 58.7, "CCSD(T)": 58.2, "ωB97M-V in C-PCM": 45.9}, "range_over_the_methods_kJ_per_mol": 12.8, "that_range_as_percent_of_ωB97M-V's_barrier": 24, "by_ωB97M-V_it_runs": "from the separate reactants to saddle 1", "its_parts_by_ωB97M-V_kJ_per_mol": {"energy_in_a_vacuum": -67.6, "the_continuum": 54.8, "zero_point_energy": 12.4, "thermal_enthalpy": -3.4, "minus_T_times_entropy": 56.6}, "the_same_rise_by_the_structures'_B3LYP-D4_kJ_per_mol": 62.4}, "rates": [{"celsius": 25, "barrier_by_ωB97M-V_kJ_per_mol": 52.7, "log10_of_the_rate_per_second_with_1_mol_per_L_of_etchant": {"ωB97M-V": 3.6, "PBE0-D3(BJ)": 3.1, "r²SCAN-D4": 3.8, "LC-ωPBE-D3(BJ)": 2.5, "CCSD(T)": 2.6, "ωB97M-V in C-PCM": 4.8}, "log10_of_the_dilute_rate_constant_from_the_separate_reactants_by_ωB97M-V_L_per_mol_s": 3.6}, {"celsius": 80, "barrier_by_ωB97M-V_kJ_per_mol": 63.0, "log10_of_the_rate_per_second_with_1_mol_per_L_of_etchant": {"ωB97M-V": 3.5, "PBE0-D3(BJ)": 3.1, "r²SCAN-D4": 3.7, "LC-ωPBE-D3(BJ)": 2.7, "CCSD(T)": 2.7, "ωB97M-V in C-PCM": 4.6}}], "net_reaction": {"about": "That bond's reaction with the neutral reagent, between separate molecules in the continuum with no explicit water, each at 1 mol/L but for water, which is pure. Against eight measured equilibria, ωB97M-V's net reactions are 28 kJ/mol (109%) too favourable for the four in which HF replaces a borate's OH, and 6 (47%) off on average for the rest.", "smiles": "O + [SiH3][GeH3] >> O[SiH3] + [GeH4]", "free_energy_at_25_C_kJ_per_mol": {"ωB97M-V": -68.0, "PBE0-D3(BJ)": -51.5, "r²SCAN-D4": -63.0, "LC-ωPBE-D3(BJ)": -59.4, "CCSD(T)": -63.8, "ωB97M-V in C-PCM": -72.0}, "energy_without_thermal_terms_by_ωB97M-V_kJ_per_mol": -53.3}, "other_saddles_or_held_points": {"about": "These are the structures' own B3LYP-D4 energies, with no thermal terms, above the reactants' complex. None is on the paths above.", "list": [{"between": ["the reactants' complex", "intermediate 2"], "is_a_saddle": true, "energy_kJ_per_mol": 34.2, "changing_bonds_ang": ["Si–Ge 2.48", "Si–O 2.11", "O–H 1.39", "O–H 1.09"]}]}, "starts_in_the_search": 8935, "series": ["Si–GeH₃, with H or GeH₃ on the centre, in which what changes is the number of GeH₃ groups on the centre", "Si–GeH₃, with H or OH on the centre, in which what changes is the number of OH groups on the centre", "Si–GeH₃, with H or F on the centre, in which what changes is the number of F groups on the centre", "MH₃–M′H₃, in which what changes is the elements M and M′", "SiH₃–GeH₃ with each etchant"], "structures_ang": {"the separate cluster": ["Si -0.064 -1.006 -0.659", "Ge 0.063 0.990 0.649", "H -1.444 -1.201 -1.174", "H 0.865 -0.924 -1.816", "H 0.305 -2.189 0.162", "H -0.323 2.220 -0.197", "H 1.495 1.201 1.182", "H -0.896 0.911 1.854"], "the reactants' complex": ["Si -1.998 -0.358 -1.483", "Ge -1.870 0.382 0.785", "O 1.118 1.727 -1.400", "O 2.092 -0.211 0.063", "O 1.719 0.831 2.431", "O 1.014 -2.579 0.132", "H -2.258 0.793 -2.387", "H -0.744 -1.027 -1.909", "H -3.118 -1.326 -1.627", "H -0.930 1.595 0.931", "H -3.270 0.809 1.275", "H -1.361 -0.741 1.708", "H 0.502 -2.659 -0.685", "H 0.829 1.209 2.377", "H 3.041 -0.286 -0.114", "H 1.877 0.425 1.512", "H 1.500 0.970 -0.838", "H 0.415 2.103 -0.851", "H 1.441 -1.655 0.081"], "saddle 1": ["Si -1.387 1.104 0.407", "Ge -2.421 -1.028 0.654", "O 0.034 -0.207 -1.055", "O 3.218 0.297 0.580", "O 1.872 1.510 -1.574", "O 1.374 -1.811 0.438", "H -2.216 1.963 1.349", "H -0.040 1.261 1.004", "H -1.615 1.808 -0.878", "H -1.503 -2.021 1.403", "H -2.765 -1.677 -0.706", "H -3.745 -0.969 1.461", "H 1.100 0.847 -1.423", "H 2.822 0.815 -0.157", "H 2.620 -0.482 0.647", "H -0.455 -0.566 -1.809", "H 1.503 2.381 -1.367", "H 0.810 -1.996 1.204", "H 0.794 -1.227 -0.177"], "intermediate 1": ["Si 0.017 1.157 -0.816", "Ge 2.038 2.841 -1.256", "O -1.296 -0.039 -0.465", "O -1.597 -0.845 2.088", "O -0.563 -2.667 -0.949", "O -0.366 -3.277 1.831", "H -0.013 0.962 -2.291", "H -0.712 2.329 -0.260", "H 0.958 0.380 0.031", "H 3.358 2.296 -1.942", "H 1.784 4.098 -2.188", "H 2.700 3.587 -0.023", "H -2.151 0.174 -0.871", "H -1.499 -0.494 1.160", "H -1.160 -0.192 2.654", "H -0.442 -2.981 -0.028", "H -0.839 -1.726 -0.834", "H -0.765 -2.390 2.018", "H 0.549 -3.211 2.142"], "held point 1": ["Si -0.003 0.945 -0.720", "Ge 2.620 3.737 -1.488", "O -1.141 -0.274 -0.468", "O -1.897 -1.069 2.120", "O -0.147 -2.983 -0.562", "O -0.732 -3.557 2.140", "H 0.478 0.876 -2.117", "H -0.627 2.258 -0.445", "H 1.063 0.625 0.250", "H 1.782 4.561 -2.587", "H 3.274 5.064 -0.855", "H 3.859 3.490 -2.485", "H -1.952 -0.257 -1.004", "H -1.512 -0.431 2.740", "H -1.636 -0.745 1.229", "H -0.318 -3.277 0.360", "H -0.492 -2.070 -0.580", "H -1.437 -4.213 2.247", "H -1.183 -2.680 2.224"], "intermediate 2": ["Si -1.884 -0.951 1.590", "Ge 2.155 -1.075 0.567", "O -1.728 0.335 0.557", "O -0.591 -0.296 -1.956", "O 0.440 1.862 0.767", "O 0.551 2.229 -2.004", "H -3.322 -1.311 1.620", "H -1.425 -0.587 2.954", "H -1.105 -2.121 1.115", "H 1.539 -1.664 -0.802", "H 3.668 -1.388 0.134", "H 1.970 -2.458 1.356", "H 0.167 -0.819 -1.630", "H 0.125 1.343 -2.107", "H -1.114 -0.125 -1.142", "H 1.067 1.095 0.846", "H -0.944 0.949 0.686", "H 0.518 2.126 -0.181", "H -0.089 2.859 -2.371"], "saddle 2": ["Si -1.415 -1.204 1.637", "Ge 0.399 -1.631 -2.062", "O 1.399 2.943 -0.169", "O -1.233 1.983 -0.512", "O -0.456 -0.353 0.618", "O 1.981 0.608 1.307", "H -1.724 -2.546 1.067", "H -0.758 -1.409 2.958", "H -2.706 -0.503 1.882", "H 1.941 -1.831 -2.321", "H -0.123 -3.068 -2.444", "H 0.007 -0.849 -3.374", "H 1.707 2.181 0.371", "H 0.465 2.707 -0.363", "H -1.442 1.763 -1.432", "H -0.119 -0.899 -0.453", "H 1.993 0.767 2.263", "H -0.998 1.114 -0.093", "H 1.082 0.227 1.121"], "the products' complex": ["Si 0.143 1.461 -1.448", "Ge -0.248 -2.704 -0.992", "O -2.084 0.006 1.216", "O 0.042 1.138 0.127", "O 1.825 -0.380 1.360", "O 0.291 3.092 1.898", "H 1.162 0.620 -2.150", "H 0.525 2.884 -1.718", "H -1.148 1.237 -2.172", "H -0.604 -4.135 -1.436", "H -0.380 -2.599 0.539", "H 1.199 -2.383 -1.403", "H -1.206 -1.704 -1.659", "H -1.282 0.424 0.780", "H 1.475 -1.281 1.306", "H 0.205 2.355 1.222", "H 1.152 0.179 0.869", "H -1.957 -0.945 1.088", "H 0.889 2.736 2.571"]}, "run_times": ["search by a learned potential (OrbMol-v2) plus a model of solvation, 2 runs (11 to 19 atoms): 298 to 1,130 s each on 16 vCPUs (AMD EPYC).", "convergence of saddles, with the descents to their ends, by B3LYP-D4 in C-PCM water, in PySCF, 4 runs (19 atoms): 325 to 780 s each on 4 vCPUs (AMD EPYC, Intel Xeon).", "relaxation of the lowest candidates by B3LYP-D4 in C-PCM water, in PySCF, 9 runs (3 to 19 atoms): 14 to 360 s each on 4 vCPUs (AMD EPYC, Intel Xeon).", "vibrations by B3LYP-D4 in C-PCM water, in PySCF, 7 runs (19 atoms): 184 to 291 s each on 16 vCPUs (AMD EPYC).", "search by a learned potential (OrbMol-v2) plus a model of solvation, 4 runs (3 to 8 atoms): 10 to 20 s each on 4 vCPUs (AMD EPYC).", "vibrations by B3LYP-D4 in C-PCM water, in PySCF, 5 runs (3 to 11 atoms): 7 to 101 s each on 4 vCPUs (AMD EPYC).", "def2-TZVPD single points in PySCF, in four functionals in SMD water, and in ωB97M-V also in C-PCM and a vacuum, 12 runs (3 to 19 atoms): 18 to 398 s each on 4 vCPUs (AMD EPYC, Intel Xeon)."]}